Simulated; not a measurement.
{"formula": "BaSrCu2Se2F2", "space_group": "P4mm", "property": "point defect", "of": {"defect": "Br on Se's site", "site": ["Se", "1a", 0, 0, 0.501]}, "method": {"name": "r²SCAN supercell at one k-point, searched from several starting structures in PBEsol, relaxed in VASP, given its energies by single points in our DFT code, corrected for its size, and set against HSE06's band edges", "program": "VASP 6.6.1 for the supercells' structures, with our DFT code for their energies, our DFT code for the band edges and the permittivity, and pydefect 0.10.1 for the correction", "known_error": "Twenty donors' levels were 0.15 eV from measured ones on average, but the seven deeper than 0.1 eV were 0.4 off and the worst 1.4; formation energies were 0.5 eV off for Schottky and Frenkel pairs, nearly all in halides, and a like calculation of neutral oxygen vacancies was 0.8 eV off. All those tests but the oxygen vacancies' had VASP's energies for the supercells, and not our DFT code's. The cells weren't relaxed again in our DFT code, which would usually change the energies only slightly. A capture's relaxation and emission peak are more sensitive to that."}, "notes": ["Br₂ and F₂ are taken as no richer than at 1000 K and 1 bar, and all else is at 0 K.", "The remaining notes are on the crystal's structure and ground state.", "r²SCAN puts Cu's and Ag's filled d levels too high, so such a compound's gap is typically 0.6 to 1.1 eV too narrow, and can close."], "caution": "Some of these results are doubtful; see the notes after them.", "structure": {"cell": {"a": 4.134, "c": 9.022}, "sites": [["Ba", "1a", 0, 0, 0], ["Sr", "1b", 0.5, 0.5, 0.3323], ["Cu", "2c", 0.5, 0, 0.659], ["Se", "1a", 0, 0, 0.501], ["Se", "1b", 0.5, 0.5, 0.8199], ["F", "2c", 0.5, 0, 0.1803]], "relaxed_in": "r²SCAN", "starting_structure": "a calculated one from the Open Quantum Materials Database"}, "values": {"host_band_gap_eV": 2.53, "stable_charges": [1, -1], "transition_levels": [{"charges": "+1/-1", "above_valence_band_eV": 2.06, "below_conduction_band_eV": 0.47}], "formation_energy_with_fermi_level_at_valence_band_top_eV": {"+1": 0.51, "0": 3.0, "-1": 4.63}, "formation_energy_with_fermi_level_in_mid_gap_eV": 1.78, "growth_for_these_energies": {"favours_the_defect": "most", "chemical_potentials_from_elements_at_0_K_eV": {"Br": -1.79, "Se": -0.48}, "in_equilibrium_with": ["the phases into which the crystal would decompose, in its place", "elemental Cu", "solid BaCuSeF from the Materials Project", "solid BaBrF from the Materials Project"]}, "capture_of_a_carrier": {"charge_before": -1, "captures": "hole", "zero_phonon_line_eV": 1.63, "relaxation_energy_eV": 0.56, "mean_phonon_energy_meV": 18, "huang_rhys_factor": null, "classical_barrier_to_nonradiative_capture_eV": null, "emission_peak_if_radiative_eV": 1.07, "emission_width_at_300_K_eV": 0.41}}, "ground_state": {"method": "r²SCAN", "program": "our DFT code", "energy_above_hull_meV_per_atom": 6, "magnetic_order": "none"}, "notes_on_the_results": {"notes": ["Charges from +1 to −1 were calculated, in a supercell of 64 atoms whose images lie 11.7 Å apart. There, at one mean-value k-point, away from Γ, VASP relaxed ten defect structures with PBEsol, and then, with r²SCAN, the best at each charge that the defect held. A relaxation stops, often at its first step in the second functional, once it is predicted to gain under 4 meV more in the first or 8 meV in the second, and that gain is counted. One that runs out of steps may have up to 50 meV left. The size correction (after Kumagai and Oba) uses a static permittivity of 11.9 to 13.1 by axis. Of two sites it is on the one that is lowest at a charge of +1, by 0.03 eV in PBEsol. Its other charges were started only there, and on another site its levels may differ.", "Aligned by the mean electrostatic potential, HSE06's valence-band top lies 0.63 eV below r²SCAN's, and its conduction-band bottom 0.09 eV above r²SCAN's, whose gap is 1.80 eV with the supercell's settings. Unless it is said below, a deep level stays put while those edges move, so its depth changes by that edge's shift.", "The formation energies and levels are from single points in our DFT code with r²SCAN, at the same k-point, on the structures that VASP relaxed: the perfect cell's and the defect's at charges of +1, 0 and −1. The elements' energies are our DFT code's too, as the chemical potentials are. The structures, the spins, the orbitals that decide which states count and the relaxation that follows a capture are VASP's. So are r²SCAN's own gap and band edges above.", "The level (+1/−1) takes more than one electron at once (negative U), and there the charge 0 lies 0.43 eV higher.", "At a charge of +1, it has 4 Cu at 3.05 Å, 4 Sr at 3.31 Å and 4 F at 3.48 Å, where Se had 4 Cu at 2.51 Å, 4 Sr at 3.30 Å and 4 F at 3.56 Å. At a charge of −1, it has 4 F at 2.96 to 3.01 Å, 4 Cu at 2.98 to 3.29 Å, 4 Sr at 3.01 to 3.06 Å and 1 Ba at 3.50 Å, where Se had 4 Cu at 2.51 Å and 4 Sr at 3.30 Å, and lies 1.0 Å off the site, and 2 Cu atoms have moved 0.9 to 1.0 Å off their sites.", "These energies put the crystal 6 meV per atom above its competing phases of other formulas, which is within the functional's error, so it is taken as level with them, which narrows the chemical potentials' range or fixes them.", "At a charge of −1 the defect can capture a hole from the valence-band top, which frees 1.63 eV. The atoms then move, and give 0.56 eV to phonons, so the emission peaks at 1.07 eV. Of that relaxation, 0.18 eV is the correction for the cell's size, mostly for the ions' polarisation beyond it. The motion and its forces are only those within the cell. By the forces that set off that motion, the phonons' mean energy is 18 meV. That makes the band 0.24 eV wide at half its height in the cold, and 0.41 eV at 300 K. The classical barrier to capture and the Huang–Rhys factor are too sensitive to the small forces that were left on the initial structure to be given. Any error in HSE06's gap passes into these energies. This capture is at the level (0/−1), 1.63 eV above the valence-band top and 0.90 eV below the conduction-band bottom. That isn't among the levels above, since the state at a charge of 0 misses being stable by 0.43 eV where it comes nearest. In that state, with one unpaired electron and 72% of the atoms' spin on one Br, four Cu and two Se, it has 4 Cu at 2.70 to 3.17 Å, 4 F at 3.09 to 3.14 Å and 4 Sr at 3.10 to 3.14 Å, where Se had 4 Cu at 2.51 Å and 4 Sr at 3.30 Å, and lies 0.7 Å off the site, and 2 Cu atoms have moved 0.8 to 0.9 Å off their sites. Stiff modes rule the phonons' mean energy, so a Huang–Rhys factor made from it would be a lower bound. In our tests in GaN, this method's emission peaks were 0.15 to 0.9 eV too low.", "Only the nearest neighbours are listed, so longer bonds may be left out. HSE06 often makes so wide a gap too narrow, by a few tenths of an eV or, in the widest, by over 2 eV, so levels may lie further from one edge or both than is given, and one just inside the true gap may be missed. The edges' error also passes into the formation energies of charged states, and of those with a shallow or localised carrier."]}, "run_times": {"this_property": ["Our DFT code, r²SCAN single point (8 atoms, 64 k-points): 7 s on 4 vCPUs (Intel Xeon).", "Our DFT code, HSE06 single point (8 atoms, 64 k-points): 15 s on 16 vCPUs (AMD EPYC).", "Our DFT code, r²SCAN single point with band energies (8 atoms, 128 k-points, bands at 4 k-points): 12 s on 4 vCPUs (Intel Xeon).", "Our DFT code, r²SCAN DFPT Γ-point phonons, permittivity and Born charges with their ground state (8 atoms, 100 k-points, further k-points of its own for the field's response): 36 s on 16 vCPUs (AMD EPYC).", "pydefect, finite-size charge corrections, 10 runs: 1 to 4 s each on 4 vCPUs, summing to 23 s.", "Our DFT code, r²SCAN single point, 4 runs (64 atoms, 1 k-point): from 68 s (charged cell) to 2.8 min (spin-polarised) on 4 vCPUs (Intel Xeon), summing to 7.0 min.", "Its runs, timed or not, include those on the perfect crystal, and any on an element, but not those behind its hull of competing phases."]}}